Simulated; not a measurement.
{"formula": "Pd15In4Bi", "space_group": "P4/mmm", "property": "relaxed structure and formation energy", "method": {"name": "r²SCAN", "program": "our DFT code", "known_error": "On alloys and other crystals with few anions or none in our tests, it missed measured formation enthalpies by 0.05 eV per atom and volumes by 1.5% on average. Its competing phases and elements may have used any of our builds. Put on one zero, their energies agreed within 0.13 meV per atom in nine of ten, but about one magnetic run in fifty ended in another state."}, "notes": ["A learned potential took the relaxation's first steps, and DFT finished it. No distortion of lower symmetry was looked for, except any that an order of spins or orbitals brings, so the crystal may be unstable against one.", "The values with spin–orbit coupling rest on a further run, with no atom moved. All the others leave it out. In our tests on six compounds, our DFT code and VASP differed by 0.01 eV per atom on average in the coupling's effect on the formation energy.", "The hull is built from a list of measured and predicted phases of these elements, in the same method. Most of those were relaxed by a learned potential and then loosely by DFT, which in a few left the potential's cell as it was.", "In our tests the cohesive energies of 22 transition metals missed by 0.4 eV per atom on average, and a compound carries its elements' errors in proportion.", "Without spin–orbit coupling, which lowers free atoms of Tl, Pb, Bi and Po, the cohesive energy is too high.", "The states at the Fermi level are averaged over about 0.1 eV.", "A label such as Pd1 counts that element's sites, in the structure's order.", "The formation energy is relative to fcc Pd (ferromagnetic in r²SCAN, unlike the real metal; the moments lower that metal by about 10 meV per Pd atom), tetragonal In and rhombohedral Bi.", "Our list of phases has no other structure of this formula, so none was compared."], "values": {"formation_energy_eV_per_atom": -0.436, "energy_above_hull_meV_per_atom": 21, "cohesive_energy_eV_per_atom": 4.1, "band_gap_eV": 0.0, "states_at_fermi_level_per_eV_per_atom": 0.62, "unenhanced_sommerfeld_coefficient_mJ_per_K2_per_mol_of_atoms": 1.47, "density_g_per_cm3": 11.59, "volume_Å3_per_atom": 16.22, "magnetic_order": "none", "formation_energy_with_spin_orbit_eV_per_atom": -0.422, "band_gap_with_spin_orbit_eV": 0.0, "states_at_fermi_level_with_spin_orbit_per_eV_per_atom": 0.64, "dimensions_of_bonding": 3, "is_polar": false, "nearest_neighbours_Å": {"Pd–In": 2.81, "Pd–Pd": 2.81, "Pd–Bi": 2.84}, "neighbours": {"Pd1": "4 Bi at 2.84 Å and 8 Pd at 2.90 Å [cuboctahedron]", "Pd2, Pd3 and Pd4": "4 In at 2.82 to 2.84 Å and 8 Pd at 2.81 to 2.84 Å [cuboctahedron]", "Pd5": "8 Pd (2 at 2.81, 4 at 2.84 and 2 at 2.90 Å), 2 In at 2.85 Å and 2 Bi at 2.90 Å [cuboctahedron]", "Pd6": "4 In (2 at 2.81 and 2 at 2.82 Å) and 8 Pd (2 at 2.82 and 6 at 2.84 Å) [cuboctahedron]", "In1 and In2": "12 Pd at 2.81 to 2.85 Å [cuboctahedron]", "Bi": "12 Pd (4 at 2.84 and 8 at 2.90 Å) [cuboctahedron]"}, "shortest_distances_of_other_pairs_Å": {"In–In": 3.94}, "lowest_mixture_of_other_formulas": [{"formula": "Pd3In", "space_group": "I4/mmm", "share_of_atoms": 0.6, "formation_energy_eV_per_atom": -0.503, "structure_is_from": "the Materials Project"}, {"formula": "Pd6InBi", "space_group": "P4/mmm", "share_of_atoms": 0.4, "formation_energy_eV_per_atom": -0.388, "structure_is_from": "Alexandria"}], "energy_above_that_mixture_meV_per_atom": 21}, "structure": {"cell": {"a": 4.02, "c": 20.066}, "sites": [["Pd", "1a", 0, 0, 0], ["Pd", "2e", 0, 0.5, 0.5], ["Pd", "2g", 0, 0, 0.2022], ["Pd", "2g", 0, 0, 0.4012], ["Pd", "4i", 0, 0.5, 0.104], ["Pd", "4i", 0, 0.5, 0.3025], ["In", "2h", 0.5, 0.5, 0.2049], ["In", "2h", 0.5, 0.5, 0.4013], ["Bi", "1c", 0.5, 0.5, 0]], "relaxed_in": "r²SCAN", "before_relaxation": {"source": "a calculated one from the Alexandria database", "space_group": "P4/mmm", "cell": {"a": 4.052, "c": 20.338}, "sites": [["Pd", "1a", 0, 0, 0], ["Pd", "2e", 0, 0.5, 0.5], ["Pd", "2g", 0, 0, 0.2016], ["Pd", "2g", 0, 0, 0.401], ["Pd", "4i", 0, 0.5, 0.1035], ["Pd", "4i", 0, 0.5, 0.3022], ["In", "2h", 0.5, 0.5, 0.2047], ["In", "2h", 0.5, 0.5, 0.4011], ["Bi", "1c", 0.5, 0.5, 0]]}}, "notes_on_the_results": {"notes": ["The relaxed crystal is itself among the listed phases, one from Alexandria.", "No lower state came from starting with parallel or opposed spins."]}, "run_times": {"relaxation_and_ground_state": ["The learned potential PET-MAD, first guess at the structure, which DFT may not use (20 atoms): 19 s on 4 vCPUs (AMD EPYC).", "Our DFT code, r²SCAN single point, 11 runs (20 atoms): from 19 s (32 k-points, spin-polarised) to 70 s (98 k-points, spin-polarised, light settings) on 4 vCPUs, summing to 9.3 min.", "Our DFT code, r²SCAN single point, 3 runs (20 atoms): from 15 s (98 k-points, spin-polarised, light settings) to 19 s (676 k-points) on 16 vCPUs (AMD EPYC), summing to 51 s.", "Our DFT code, r²SCAN relaxation (20 atoms, 128 k-points, 4 steps): 11 s on 16 vCPUs (AMD EPYC).", "Our DFT code, r²SCAN single point with band energies (20 atoms, 144 k-points, bands at 96 k-points): 24 s on 16 vCPUs (AMD EPYC).", "Our DFT code, r²SCAN single point with density of states (20 atoms, 50 k-points, 400-point k-mesh for the density of states): 14 s on 16 vCPUs (AMD EPYC).", "Our DFT code, r²SCAN+SOC single point with density of states (20 atoms, 50 k-points, 400-point k-mesh for the density of states): 33 s on 16 vCPUs (AMD EPYC).", "Together these used 74 vCPU-minutes."]}}